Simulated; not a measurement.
{"formula": "Mg2NiPt", "space_group": "Fm-3m", "property": "magnetic ground state among collinear orders", "method": {"name": "r²SCAN", "program": "dft", "known_error": "On metals of V to Ni other than oxides and halides in our tests, it told rightly whether a magnet has a net moment or is an antiferromagnet in 82 of 96, made strong magnets' net moments 14% too large on average, and gave moments to 13 of 22 that have no magnetic order. Its competing phases and elements may have used any of our builds. Put on one zero, their energies agreed within 0.13 meV per atom in nine of ten, but about one magnetic run in fifty ended in another state."}, "notes": ["The moments are spins alone, and a site's is that within a sphere whose radius is about 0.4 of its atom's shortest bond.", "The values with spin–orbit coupling rest on a further run, with no atom moved and the spins started along c. All the others leave it out.", "Plain r²SCAN's moments in the antiferromagnetic metals that we tested were about right where the measured ones are large, but 1 to 2 μB too high where those are about 2 μB or less. Plain r²SCAN also gives moments, small or large, to many metals that have no magnetic order."], "caution": "Some of these results are doubtful; see the notes after them.", "values": {"magnetic_order": "antiferromagnetic", "kind_of_order_is_decided_in_this_method": false, "net_moment_μB_per_formula_unit": 0.0, "site_moments_μB": {"Ni": [0.56, -0.56]}, "with_spin_orbit": {"sizes_of_spin_moments_μB": {"Ni": 0.51}}, "without_it_on_the_same_k_points": {"sizes_of_spin_moments_μB": {"Ni": 0.51}}, "list_of_orders": [{"order": "the ground state's order (spins opposed in 2/3 of the Ni–Ni pairs at 4.36 Å and none at 6.17 Å)", "energy_meV_per_magnetic_atom": -3.2}, {"order": "parallel spins (0.4 μB on Ni)", "energy_meV_per_magnetic_atom": 0}, {"order": "spins opposed in 1/3 of the Ni–Ni pairs at 4.36 Å and 1/3 at 6.17 Å (0.4 μB on Ni)", "energy_meV_per_magnetic_atom": 15.0}, {"order": "spins opposed in 2/3 of the Ni–Ni pairs at 4.36 Å and 1/3 at 6.17 Å (0.4 μB on Ni)", "energy_meV_per_magnetic_atom": 18.4}]}, "structure": {"cell": {"a": 6.171}, "sites": [["Mg", "8c", 0.25, 0.25, 0.25], ["Ni", "4a", 0, 0, 0], ["Pt", "4b", 0.5, 0.5, 0.5]], "relaxed_in": "r²SCAN", "starting_structure": "a calculated one from the Alexandria database"}, "ground_state": {"method": "r²SCAN", "program": "dft", "energy_above_hull_meV_per_atom": 46}, "notes_on_the_results": {"notes": ["By their coarse meshes of k-points, the list's energies can be several meV off.", "The magnetic order is undecided, since the lowest states are too close to rank with confidence. One of them has a net moment of 0.4 μB per formula unit, and the values are for another. Spins are opposed in 2/3 of the Ni–Ni pairs at 4.36 Å and in none at 6.17 Å. The spins form alternating (100) layers, 3.1 Å apart.", "This is the lowest state found from six collinear starts. The list's distances and energies, per Ni, are from rougher runs with fewer k-points, on the structure relaxed from parallel spins. With the two compared states relaxed and with the full k-points, this state lies 1.5 meV per Ni below parallel spins. The list leaves out the state without moments, which lies at +26.", "In its magnetic order, a distortion strains the crystal by up to 0.5%, which is averaged out in the structure that is given."]}}